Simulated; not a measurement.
{"formula": "CaLuGaO4", "space_group": "Pnma", "property": "spin–orbit splittings at the band edges", "method": {"name": "r²SCAN with spin–orbit coupling", "program": "dft", "known_error": "In our tests on 11 semiconductors with no atom heavier than tellurium, r²SCAN's split-off energies were typically 5% under the measured ones (in Carrier and Wei, arXiv:cond-mat/0403409), while its gaps are usually too narrow, and its spin splittings have had only one test against measurement (Sakano et al., arXiv:1205.3005)."}, "notes": ["The bands, and so the gap, were made self-consistent with spin–orbit coupling, with no atom moved.", "The crystal has an inversion, which with time reversal keeps every level twofold, so no band's spins are split.", "r²SCAN puts lutetium's filled 4f level too high, so it may form the valence top here or mix into it, where a real crystal's doesn't.", "The remaining notes are on the crystal's structure and ground state.", "The gap in r²SCAN is typically 20 to 30% too narrow, by our tests."], "structure": {"cell": {"a": 11.199, "b": 6.47, "c": 5.262}, "sites": [["Ca", "4a", 0, 0, 0], ["Lu", "4c", 0.2223, 0.25, 0.4982], ["Ga", "4c", 0.4005, 0.25, 0.944], ["O", "4c", 0.0528, 0.25, 0.7004], ["O", "4c", 0.3968, 0.25, 0.2862], ["O", "8d", 0.1731, 0.5301, 0.2713]], "relaxed_in": "r²SCAN", "starting_structure": "a guess, made by putting other elements into another crystal's structure, and relaxing or resizing it with learned potentials"}, "values": {"r²SCAN_gap_without_the_coupling_eV": 3.96, "r²SCAN_gap_with_the_coupling_eV": 3.84, "valence_top_at": "Γ", "conduction_bottom_at": "Γ", "valence_spin_splitting_meV": 0, "valence_spin_splitting_coefficient_α_eV_Å": 0, "conduction_spin_splitting_meV": 0, "conduction_spin_splitting_coefficient_α_eV_Å": 0}, "ground_state": {"method": "r²SCAN", "program": "dft", "energy_above_hull_meV_per_atom": 0, "magnetic_order": "none"}, "notes_on_the_results": {"notes": ["Without the coupling, neither edge is a threefold level that lies clear of the other bands, so no split-off energy is given."]}, "run_times": {"this_property": ["r²SCAN+SOC single point with band energies (28 atoms, 24 k-points, with a search for the band edges over many further k-points): 43 s on 16 vCPUs (Intel Xeon)."]}}